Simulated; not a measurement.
{"fragment": "cyclo[C(CH2CH3)(SiCl)CHCHCHCH]", "formula": "SiC7H9Cl", "face": "NiSi(111)", "about": "Part of a network of reactions for the thermal atomic layer deposition of NiSi on itself. The slab was cut from the crystal at rev-vdW-DF2's lattice (a = 5.156, b = 3.364, c = 5.600 Å), and is 8.2 Å thick, with its lowest 57% of atoms held and Ni and Si outermost. In rev-vdW-DF2 it had the lowest surface energy, by only 1 to 3%, of 39 endings of 9 low-index faces that aren't polar, each in its smallest cell, at chemical potentials midway between those of the film's equilibria with its two neighbouring solids. In rev-vdW-DF2's tests of this slab with Cl, CO and an adatom, a finer k-mesh than the energies' moved an energy of adsorption by up to 0.01 eV (0.8%), a wider cell (where the site was the same) by 0.009 eV (0.7%), and more held layers by 0.03 eV (2.3%), where the percentages are of those energies' mean size.", "method": "Plane-wave PAW DFT. rev-vdW-DF2 made the structures and vibrations, from starts that learned potentials proposed, and r²SCAN+rVV10, optB88-vdW and RPBE are single points on those structures. optB88-vdW is close kin to rev-vdW-DF2, so their agreement shows little, and RPBE has no dispersion, so it binds large fragments too weakly. A star marks what is adsorbed. Each fragment is alone in its cell on a clean face, where a film that grows is crowded and rough. Energies are electronic, with no zero-point energy unless they say so. The slab is Ni42Si48, with its lowest 51 atoms held, in a cell of 1.16 nm² by 27.5 Å, with a dipole correction. Its k-mesh is 2×2 shifted for structures and 3×3 shifted for energies, which are extrapolated from a Gaussian smearing of 0.2 eV. Each energy had a search for lower electronic states. rev-vdW-DF2's also tested for a magnet, and the other methods have spin only where it found one. Free molecules and solids were relaxed in rev-vdW-DF2 too, in cells and meshes of their own, and each method has one cutoff for them and the slab. Atoms count as bonded within 1.22 times the sum of their covalent radii plus 0.1 Å, and hollows of different stacking aren't told apart. Wavenumbers are with the slab held still, so by the reduced mass the stretch of a bond to one of its atoms is too low, by up to about half where that atom is much the lighter.", "search": "The learned potential PET-MAD relaxed 112 starts, which were made by docking it at random sites. It then tried 96 changes to the lowest. Another learned potential relaxed 144 more starts. DFT relaxed 6 of the proposed structures. Its state came from none of those searches' starts, but from a second search or a saddle's descent.", "known_errors": ["Against 9 binding energies of H, O and small molecules on Ru, Rh and Ir, derived from measurements, the mean absolute error was 0.33 eV (29% of the mean size) in rev-vdW-DF2, 0.49 (43%) in r²SCAN+rVV10, 0.33 (29%) in optB88-vdW and 0.29 (25%) in RPBE. In rev-vdW-DF2, all of them were too strong. RPBE's error is mostly that of NH₃ and two alkanes, which it binds too weakly or not at all. In rev-vdW-DF2, 7 differences between them of over 0.2 eV (0.61 on average) were 25% off, and 100% had the right sign. So rev-vdW-DF2 missed our pass mark (0.2 eV and 25%, with differences under 50% off and 85% right in sign). Trends between faces are barely tested. No measured case had a halogen, a precursor or a large ligand, or was on Mo or a compound.", "A random 75 early fragments were searched again, about three times as hard and from another seed. In rev-vdW-DF2 that found a state over 0.1 eV lower (3% of a mean formation energy) in 6 of them, by at most 0.8 eV. The larger ones among them had had about 50 to 65 starts on PET-MAD, where later ones have 112."], "first_starts_that_became_something_else_on_PET-MAD": {"cyclo[C(CH2CH3)CH(SiCl)CHCHCH]*": 11, "[CH3][CH2][C]12[CH][CH][CH][CH]1[Si]2[Cl]*": 10, "cyclo[C(CH2CH3)(Si)CHCHCHCH]* + Cl*": 7, "cyclo[C(CH2CH3)(SiCl)CHCCHCH]* + H*": 2, "others": 7}, "formation_energy_eV": {"reaction": "7 CH4(g) + SiH4(g) + HCl(g) → cyclo[C(CH2CH3)(SiCl)CHCHCHCH]* + 12 H2(g)", "rev-vdW-DF2": 4.17, "r²SCAN+rVV10": 4.85, "optB88-vdW": 4.18, "RPBE": 6.8, "range": "2.63 eV, 53% of their mean size (0.68 eV without RPBE)", "signs": "agree"}, "in_rev-vdW-DF2": {"bonded": "Si to 1 Ni and 3 Si; C to 1 Si (×2)", "bonds_to_the_slab_Å": {"Si9–Ni(s)": [2.37], "Si9–Si(s)": [2.4, 2.66, 2.91], "C11–Si(s)": [1.95], "C13–Si(s)": [1.94]}, "own_bonds_Å": {"C1–C5": 1.53, "C5–C8": 1.54, "C8–Si9": 1.96, "Si9–Cl10": 2.15, "C8–C11": 1.55, "C11–C13": 1.55, "C13–C15": 1.5, "C8–C17": 1.5, "C15–C17": 1.35}, "bader_charge_e": -1.11, "bader_charges_e": {"C1": 0.03, "C5": 0.05, "C8": -0.53, "Si9": 1.25, "Cl10": -0.74, "C11": -0.59, "C13": -0.58, "C15": -0.05, "C17": -0.05}, "work_function_eV": {"clean": 4.92, "with_it": 4.58}, "d_band_centre_of_the_bonded_atoms_when_clean_eV": -1.9, "largest_move_of_a_slab_atom_Å": 1.14, "poses_and_their_eV_above_it_on_the_structures_mesh": [["Si to 1 Ni and 3 Si; C to 1 Si (×2)", 0.0], ["Si to 1 Ni and 2 Si; C to 1 Si (×3); C to 1 Ni", 0.1], ["Si to 1 Ni and 2 Si; C to 1 Si (×3); C to 1 Ni", 0.2], ["Si to 2 Ni and 1 Si; C to 1 Si (×3); C to 1 Ni and 1 Si", 0.3], ["Si to 2 Si; C to 1 Si (×2)", 0.51]], "structure_Å": "C1 0.00 0.00 4.59; H2 0.80 -0.45 5.20; H3 -0.84 0.24 5.25; H4 0.38 0.95 4.18; C5 -0.45 -0.95 3.48; H6 -1.28 -0.49 2.90; H7 -0.86 -1.87 3.93; C8 0.67 -1.34 2.50; Si9 0.02 -2.62 1.16; Cl10 -0.35 -4.35 2.38; C11 1.26 -0.15 1.70; H12 0.86 0.80 2.06; C13 2.80 -0.20 1.87; H14 3.21 0.73 2.30; C15 3.03 -1.39 2.75; H16 4.02 -1.72 3.06; C17 1.87 -1.98 3.11; H18 1.80 -2.86 3.75; Si(s) -1.07 -4.22 -0.66; Ni(s) -1.69 -1.92 -0.32; Si(s) 0.74 -0.14 -0.18; Si(s) 1.90 -3.16 -0.21; Si(s) 3.58 -0.31 0.09"}, "doubts": ["Some of these results are doubtful; see the notes after them."], "notes_on_the_results": {"doubts": ["It moves an atom of the slab by 1.14 Å, so it doesn't simply lie on the face as that was cut.", "In DFT 1 of its 6 starts didn't stay whole, and the lowest of those became [CH3][CH2][C]12[CH][CH][CH][CH]1[Si]2[Cl]*, so this minimum may be a high and short-lived one, whose energy is no guide to how strongly the face binds it."]}, "run_times": ["a search for a fragment's poses with the learned potential PET-MAD (108 atoms): 1,006 s on 16 vCPUs (AMD EPYC).", "relaxations with a learned potential, and not DFT (108 atoms): 30 s on one shared H100.", "rev-vdW-DF2 relaxation of a slab, 7 runs (90 to 108 atoms): 34 to 677 s each on 16 vCPUs (AMD EPYC).", "rev-vdW-DF2 single point on a slab, with a search for lower electronic states, 3 runs (90 to 108 atoms): 25 to 588 s each on 16 vCPUs (AMD EPYC).", "r²SCAN+rVV10 single point on a slab, with a search for lower electronic states, 2 runs (90 to 108 atoms): 165 to 171 s each on 16 vCPUs (AMD EPYC).", "optB88-vdW single point on a slab, with a search for lower electronic states, 2 runs (90 to 108 atoms): 38 to 73 s each on 16 vCPUs (AMD EPYC).", "RPBE single point on a slab, with a search for lower electronic states, 2 runs (90 to 108 atoms): 40 to 85 s each on 16 vCPUs (AMD EPYC).", "rev-vdW-DF2 force constants of an adsorbate by finite differences in the DFT code, 3 runs (108 atoms): 673 to 902 s each on 16 vCPUs (AMD EPYC)."]}